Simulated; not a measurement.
{"formula": "Li3CeTe3", "space_group": "R-3", "property": "electric field gradients and quadrupole couplings", "method": {"name": "r²SCAN+rVV10", "program": "dft", "known_error": "In our tests on 74 crystals, none a known magnet or with a U, 83 quadrupole couplings lay typically 10% from the measured ones, but small ones can be far off, and in four salts with nearly degenerate d orbitals Fe's Mössbauer splittings were mostly 1.6 to 3 times too large."}, "notes": ["The gradients are for atoms at rest. Vzz is the tensor's principal value of largest size. A coupling is the size of eQVzz/h, for the isotope's tabulated quadrupole moment Q (Stone, IAEA, INDC(NDS)-0833, 2021).", "Spin–orbit coupling is left out, which can move the gradients at and beside Ce and Te. In our tests it moved some heavy elements' by next to nothing, and Bi's in Bi₂Se₃ by over half.", "The gradients are those of the magnetic state, whose order, uneven filling of the orbitals or slight distortion can give a site a gradient or an asymmetry that the structure's symmetry forbids. Where it makes a site's atoms differ, the largest is given. An NQR line leaves out the hyperfine field of that order, which would split it.", "The remaining notes are on the crystal's structure and ground state.", "r²SCAN leaves the 4f electron of trivalent Ce at the Fermi level, which can make an insulator a metal. A partly filled 4f shell has several states in r²SCAN, and a calculation can end in one that is up to 0.1 eV per atom above the lowest.", "r²SCAN+rVV10 can choose the wrong magnetic order, or give one to a crystal that really has none."], "caution": "The crystal's structure or ground state is in some doubt; see the notes after the results.", "values": {"sites": {"Li": {"Vzz_1e21_V_per_m2": -0.016, "asymmetry": 0.57, "Vzz_axis": "at 48° to its shortest bond (to Te)", "isotope": "7Li", "quadrupole_coupling_size_MHz": 0.016, "highest_NQR_line_MHz": 0.008}, "Ce": {"Vzz_1e21_V_per_m2": null}, "Te": {"Vzz_1e21_V_per_m2": 3.45, "asymmetry": 0.51}}}, "structure": {"cell": {"a": 7.962, "c": 22.184}, "sites": [["Li", "18f", 0.0055, 0.3181, 0.1227], ["Ce", "6c", 0, 0, 0.334], ["Te", "18f", 0.0028, 0.3509, 0.9164]], "relaxed_in": "r²SCAN+rVV10", "starting_structure": "a calculated one from the Alexandria database"}, "ground_state": {"method": "r²SCAN+rVV10", "program": "dft", "energy_above_hull_meV_per_atom": 26, "magnetic_order": "antiferromagnetic"}, "notes_on_the_results": {"notes": ["In 10²¹ V/m², Vzz comes out as −0.46 (asymmetry 0.00) at Ce. That isn't given as a value, since the f shell may be partly filled, and this calculation can't be relied on for which of its orbitals are filled.", "The remaining notes are on the crystal's structure and ground state.", "Beside the open 4f shell of trivalent Ce, the gap in r²SCAN+rVV10 usually opens at the 4f levels, and one of this size was typically a third of HSE06's in our tests."]}, "run_times": {"this_property": ["r²SCAN+rVV10 single point with electric field gradients (14 atoms, 100 k-points, spin-polarised): 98 s on 16 vCPUs (Intel Xeon)."]}}